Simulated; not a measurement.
{"formula": "C21H13CdNO4", "space_group": "P-1", "property": "surface energy and band edges", "of": {"face": "(0 1 0)", "terminations": ["H, with H at 0.58 Å, C (out of C2H2) at 0.92 Å, half a plane of C at 1.24 Å, H (out of C2H2) at 1.55 Å, C (out of 3 C) at 1.79 Å, H at 2.17 Å, C at 2.43 Å, C (out of C3H) at 2.80 Å, C at 2.95 Å, C at 3.29 Å, half a plane of H at 3.62 Å and COH2 at 3.79 Å beneath it as cut", "half a plane of H, with C2H (out of C3H) at 0.88 Å, H at 1.06 Å, H at 1.63 Å, 2 C (out of 3 C) at 1.78 Å, C2H (out of C2H2) at 1.97 Å, half a plane of C at 2.30 Å, CH2 (out of C2H2) at 2.67 Å, 3 C at 2.87 Å, H at 3.23 Å, C at 3.48 Å and C3H at 3.80 Å beneath it as cut"]}, "method": {"name": "r²SCAN+rVV10 on a slab", "program": "dft"}, "notes": ["The cut isn't flat, but goes round some atoms.", "The cut breaks 1.1 C–C (1.50 Å) bonds per nm², for the two new faces together.", "The slab's two sides differ, so its energy and stress are their means, and any pair of numbers is in the order of the terminations.", "The slab is bare and stoichiometric. A learned potential (PET-OMat) chose its cut.", "The remaining notes are on the crystal's structure and ground state.", "The gap in r²SCAN+rVV10 is typically 20 to 30% too narrow, by our tests."], "caution": "Some of these results are doubtful; see the notes after them.", "structure": {"cell": {"a": 7.675, "b": 10.469, "c": 11.573, "alpha": 111.43, "beta": 94.89, "gamma": 106.32}, "sites": [["N", "2i", 0.1622, 0.3448, 0.1148], ["H", "2i", 0.0319, 0.327, 0.3797], ["H", "2i", 0.0654, 0.4766, 0.2534], ["H", "2i", 0.1093, 0.0973, 0.2994], ["H", "2i", 0.1701, 0.2544, 0.718], ["H", "2i", 0.209, 0.9236, 0.1279], ["H", "2i", 0.2861, 0.2551, 0.9052], ["H", "2i", 0.317, 0.8608, 0.9281], ["H", "2i", 0.3002, 0.7251, 0.7247], ["H", "2i", 0.3776, 0.1502, 0.5907], ["H", "2i", 0.3605, 0.0296, 0.8175], ["H", "2i", 0.3636, 0.7241, 0.517], ["H", "2i", 0.4176, 0.9618, 0.3989], ["H", "2i", 0.4781, 0.6183, 0.3228], ["Cd", "2i", 0.2576, 0.5198, 0.0392], ["C", "2i", 0.0509, 0.1654, 0.6512], ["C", "2i", 0.0786, 0.0581, 0.5446], ["C", "2i", 0.079, 0.2915, 0.2914], ["C", "2i", 0.0998, 0.3773, 0.221], ["C", "2i", 0.1224, 0.1662, 0.2476], ["C", "2i", 0.126, 0.8418, 0.33], ["C", "2i", 0.1586, 0.7267, 0.2201], ["C", "2i", 0.1841, 0.1254, 0.1325], ["C", "2i", 0.2039, 0.2193, 0.0676], ["C", "2i", 0.2263, 0.9959, 0.0793], ["C", "2i", 0.2584, 0.0627, 0.5225], ["C", "2i", 0.281, 0.9579, 0.4177], ["C", "2i", 0.2683, 0.1823, 0.9534], ["C", "2i", 0.2868, 0.9613, 0.9673], ["C", "2i", 0.309, 0.0559, 0.9047], ["C", "2i", 0.3678, 0.5508, 0.8345], ["C", "2i", 0.3615, 0.6497, 0.6665], ["C", "2i", 0.3968, 0.6489, 0.5522], ["C", "2i", 0.4067, 0.5516, 0.7113], ["C", "2i", 0.4778, 0.5499, 0.4777], ["C", "2i", 0.4853, 0.4542, 0.6403], ["O", "2i", 0.0245, 0.6323, 0.1317], ["O", "2i", 0.2824, 0.6302, 0.8955], ["O", "2i", 0.324, 0.7265, 0.2213], ["O", "2i", 0.4181, 0.4647, 0.8739]], "relaxed_in": "r²SCAN+rVV10", "starting_structure": "a measured one from the Crystallography Open Database", "slab": {"atoms": 240, "thickness_A": 27.5, "surface_cell": {"a": 7.67, "b": 11.57, "gamma": 85.1}}}, "values": {"mean_surface_energy_J_per_m2": null, "ionisation_energy_eV": null, "electron_affinity_eV": null}, "ground_state": {"method": "r²SCAN+rVV10", "program": "dft", "energy_above_hull_meV_per_atom": 168, "magnetic_order": "none"}, "notes_on_the_results": {"notes": ["As cut, the slab has an electric field inside, from a polar cut or from charge that passes between its sides, and it wasn't relaxed. Another termination of this face needn't have one. Such a field tilts a slab's levels, and makes its energy depend on its thickness. So its figures are unreliable, and none is given as a value."], "on_the_method": {"known_error": "None applies, since it gives no value."}}, "run_times": {"this_property": ["The learned potential PET-OMat, first guess at the structure, which DFT may not use (80 atoms): 76 s on 4 vCPUs (AMD EPYC).", "The learned potential PET-OMat, screening and relaxations of candidate slabs, 8 runs: from 9 s (at most 128 atoms) to 13 min (at most 200 atoms, 7 faces) on 16 vCPUs, summing to 41 min.", "r²SCAN+rVV10 relaxation in a fixed cell, 4 runs (4 k-points, cell with vacuum): from 83 s (160 atoms, 15 steps) to 11 min (240 atoms, 27 steps) on 16 vCPUs, summing to 19 min.", "r²SCAN+rVV10 single point, 25 runs: from 10 s (80 atoms, 16 k-points) to 21 min (240 atoms, 30 k-points, cell with vacuum) on 16 vCPUs, summing to 2.2 h.", "r²SCAN+rVV10 single point with band energies, 4 runs: from 18 s (80 atoms, 12 k-points, bands at 1 k-point) to 3.1 min (240 atoms, 4 k-points, bands at 14 k-points, cell with vacuum) on 16 vCPUs (Intel Xeon), summing to 6.4 min.", "HSE06 single point with band energies (80 atoms, 12 k-points, bands at 3 k-points): 2.2 min on 32 vCPUs (Intel Xeon).", "HSE06 single point, 2 runs (160 atoms, 4 k-points, cell with vacuum): 2.9 to 5.5 min each on 16 vCPUs.", "Together these used 56 vCPU-hours.", "These runs were for 8 cuts of its faces together."]}}